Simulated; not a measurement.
{"film": "amorphous In–Ga–Zn oxide (In:Ga:Zn = 5:1:6)", "defect": "one H in an oxygen vacancy", "method": "Plane-wave PAW DFT in VASP 6.6.1, with the potentials In_d, Ga_d_GW, Zn, O and H, at 450 eV, in a periodic amorphous cell of about 72 metal atoms, made self-consistent at the one k-point (¼, ¼, ¼). Each run begins with a rough one in PBEsol, which in a charged cell gives a BRMIX warning, as it starts from neutral atoms. Every run is a single point at a structure that r²SCAN relaxed in our DFT code, in a cell that a learned potential had quenched. A defect's structure is a minimum from a search about one site. It needn't be the lowest there, nor its charge the stable one. The cell has one defect for about 100 O, and a uniform background cancels any charge. Its O are matched to the perfect film's by the least movement, which also names any vacant site, and a distance from the defect is from the nearest of that site and its H. r²SCAN and LAK are meta-GGAs, and HSE06 is a screened hybrid. A quadrupole coupling, as NMR sees it, is C_Q = eQV_zz/h, where V_zz is the largest principal value in size of the electric field gradient at the nucleus, with the atoms at rest and no spin. η is that tensor's asymmetry, from 0 to 1, and near 1 the sign of C_Q means little. Q is 2.85783 for ²H, −25.58 for ¹⁷O, 772 for ¹¹⁵In, 107 for ⁷¹Ga and 122 for ⁶⁷Zn, in mb (Pyykkö, Mol. Phys. 116, 1328, 2018), the last good to 8%. The cores are frozen, so their polarisation is left out. The atoms described are any H, any hydroxyl's O, the nearest metal to any H on metal and, where electrons are trapped, the nearby metal or pair of metals whose spheres gain most s electrons in r²SCAN. Beside an H, those must also match the metals that hold the electrons in our DFT code. If that leaves no O or no metal, the most changed one is added, which is that within 4 Å whose 1s level the defect moves most, up or down. In, Ga and Zn count as bonded to O within 2.65, 2.35 and 2.5 Å, and to H within 2.45, 2.2 and 2.25, and H to O within 1.3.", "film's_making": "The film is modelled by 7 cubic, periodic and stoichiometric cells of 162 atoms, with no surface and no hydrogen of their own. A learned potential cooled each from a melt, at 10 K/ps from 1,900 to 700 K, at no pressure. 1 more of this film's cells was dropped for beginning to crystallise. r²SCAN relaxed the cells to zero pressure, though a cube keeps a shear stress of about 1 GPa, and aged them: it put a vacancy (neutral, and +2) or a proton at each O, or a hydride beside each metal atom, relaxed, undid that and relaxed again, and kept any form that was over 0.04 eV lower with no O–O or metal–metal bond. A wider search can still find lower ones. A sputtered or ALD film isn't made so, and its structure may differ.", "known_errors": "Against PySCF's r²SCAN with all electrons in 11 small molecules, the gradients at In, Ga and Zn were on average 10 to 12% too small with the usual potentials, and 2 to 4% with semicore ones, which free the next s and p shells. With either they were about 4% too small at O, and 3% too large at H. In four cells of amorphous InGaZnO₄, semicore potentials raised In's by 10%, Ga's by 9% and Zn's by 4%. No value here is corrected for that. In five defects' cells with the usual potentials, a cutoff of 600 eV or four k-points moved an element's in r²SCAN by under 1% on average. No larger cell was tried, and no second code has repeated a film.", "lab_check": "Against seven measured couplings of Zn, Ga and O in crystalline oxides and hydroxides, r²SCAN's median miss was 20%, which misses our bar of 15%, LAK's 20% and HSE06's 18%. r²SCAN's were 20 to 26% too small at three Ga, 43% at the one Zn, and up to 17% too large at three O. With semicore potentials, which we tried afterwards, its median miss was 18%. We found none at In or H, or in a film.", "series": "Quadrupole couplings: single H atoms in oxygen vacancies in amorphous In–Ga–Zn oxide (In:Ga:Zn = 5:1:6)", "cell": {"name": "cell 4, site 151", "atoms_with_no_defect": "In30 Ga6 Zn36 O90", "side_Å": 12.75, "film's_density_g/cm³": 6.14}, "charge": "+1", "hydrogen_is": "H on metal", "metals_about_the_vacant_site_in_the_perfect_film": "InGaZn", "atoms_within_4_Å_of_the_defect_or_described_below,_by_their_numbers_in_this_cell,_xyz_in_Å": "the vacant site: 0.01 0.42 0.15; H 161: 0.00 0.00 0.00; Ga 30: 1.42 -0.14 -0.83; In 29: -0.23 -0.72 1.73; O 92: 1.94 1.60 -1.13; O 103: -0.27 1.21 2.63; O 84: 1.04 -1.25 -2.21; O 108: -1.56 2.72 -0.06; Zn 50: -0.61 2.82 1.55; O 127: 2.85 -0.80 0.08; O 131: -0.06 -2.95 0.49; O 83: -2.13 -1.49 1.90; Zn 57: -0.03 -2.85 -1.54; O 122: 1.40 -1.16 2.82; In 9: -1.12 2.80 -2.07; O 88: -2.51 1.07 -2.22; Zn 48: -2.11 -2.87 0.39; O 143: -1.96 -2.56 -1.57; Zn 63: -2.41 -0.88 -2.51; In 2: 3.25 2.19 0.38; O 76: 0.07 1.73 -3.45; Zn 41: 2.97 -1.58 1.87; Zn 54: 0.64 -0.16 -3.84", "about_this_form": ["The perfect film here is a lower form of the cell, to which the search for this defect led."], "nuclei": [{"nucleus": "²H of atom 161", "is": "an H on metal", "neighbours_(and_how_many_O_each_metal_has)": "Ga at 1.65 Å (3 O), In at 1.89 Å (4 O); nearest O at 2.75 and 2.76 Å", "C_Q_MHz": {"r²SCAN": 0.07, "LAK": 0.072, "HSE06": 0.072}, "η": {"r²SCAN": 0.34, "LAK": 0.33, "HSE06": 0.34}}, {"nucleus": "¹⁷O of atom 103", "is": "the most changed O within 4 Å", "neighbours_(and_how_many_O_each_metal_has)": "Zn at 1.97 Å (4 O), Zn at 2.04 Å (4 O), In at 2.13 Å (4 O), In at 2.27 Å (6 O)", "from_the_defect_Å": 2.62, "in_the_perfect_film": "Zn at 1.95 Å (4 O), Zn at 1.96 Å (4 O), In at 2.19 Å (5 O), In at 2.22 Å (6 O)", "moved_from_there_Å": 0.15, "in_the_perfect_film_in_r²SCAN": {"C_Q_MHz": 3.12, "η": 0.77}, "C_Q_MHz": {"r²SCAN": 2.72, "LAK": 2.51, "HSE06": 2.86}, "η": {"r²SCAN": 0.66, "LAK": 0.7, "HSE06": 0.68}}, {"nucleus": "⁷¹Ga of atom 30", "is": "the nearest metal to an H on metal", "neighbours": "O at 1.81, 1.82 and 1.84 Å; H at 1.65 Å; nearest metal In at 3.10 Å", "from_the_defect_Å": 1.65, "in_the_perfect_film": "O at 1.80, 1.84, 1.85 and 1.86 Å; nearest metal Zn at 3.07 Å", "moved_from_there_Å": 0.1, "in_the_perfect_film_in_r²SCAN": {"C_Q_MHz": 13.1, "η": 0.71}, "C_Q_MHz": {"r²SCAN": 13.9, "LAK": 13.7, "HSE06": 14.7}, "η": {"r²SCAN": 0.78, "LAK": 0.81, "HSE06": 0.81}}], "other_atoms_within_4_Å": {"columns": "the atom (and its neighbours), its distance from the defect in Å, C_Q in MHz in the perfect film in r²SCAN, the same here in r²SCAN, LAK and HSE06, and η here in r²SCAN", "rows": ["In 29 (4 O and 1 H, was 5 O) 1.89 270 -247 -245 -264 0.54", "O 92 (InGaZn) 2.60 5.20 4.95 4.57 5.18 0.43", "O 84 (GaZn3) 2.75 4.16 4.15 3.90 4.30 0.50", "O 108 (In2Zn) 2.80 5.16 4.38 4.02 4.61 0.58", "Zn 50 (4 O) 2.85 -34.3 25.6 26.1 26.1 0.78", "O 127 (InGaZn) 2.96 3.99 3.91 3.64 4.12 0.45", "O 131 (In2Zn2) 2.99 -2.73 -2.75 -2.54 -2.98 0.55", "O 83 (InZn3) 3.22 -2.49 -2.65 -2.37 -2.87 0.88", "Zn 57 (4 O) 3.24 -15.6 -17.2 -17.5 -18.1 0.65", "O 122 (InZn2) 3.36 4.62 4.75 4.44 4.95 0.38", "In 9 (5 O) 3.45 -240 -209 -207 -221 0.89", "O 88 (InGaZn) 3.51 4.33 4.19 3.85 4.38 0.54", "Zn 48 (4 O) 3.58 19.0 18.5 19.0 18.8 0.27", "O 143 (InZn3) 3.59 -1.71 -1.57 1.44 -1.64 0.95", "Zn 63 (4 O) 3.59 20.4 18.2 18.6 18.7 0.90", "In 2 (4 O) 3.70 -200 -180 -177 -191 0.95", "O 76 (In2Zn2) 3.82 4.88 4.96 4.63 5.20 0.40", "Zn 41 (4 O) 3.85 15.9 14.2 14.6 14.6 0.93", "Zn 54 (5 O) 3.89 -14.6 -13.0 -13.3 -13.3 0.33"]}, "run_times": ["r²SCAN ground state, with core levels and field gradients, in VASP, 2 runs (162 atoms): 461 to 980 s each on 16 vCPUs (Intel Xeon).", "LAK ground state, with core levels and field gradients, in VASP (162 atoms): 683 s on 16 vCPUs (AMD EPYC).", "HSE06 ground state, with core levels and field gradients, in VASP (162 atoms): 2,950 s on 16 vCPUs (Intel Xeon)."]}